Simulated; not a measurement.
{"material": "amorphous Si₄₂N₃₁H₂₇ at 2.262 g/cm³", "family": "covalent amorphous films", "design": {"base": "Si", "second": "H", "second_percent": 27, "third": "N", "third_percent": 31, "fourth": null, "fourth_percent": 0, "packing": 89}, "nominal_atomic_percent": {"H": 27.0, "N": 31.0, "Si": 42.0}, "method": "One cell of this glass, which learned potentials quenched from the melt and DFT then relaxed. One cell's values scatter about the glass's. Springs hindered gas molecules from forming while it was hot, and where there is Si they also hinder any O from bonding to C or H. The density is an input. So fast a quench leaves far more dangling bonds than a real film has, and the composition may really crystallise or unmix. VASP then calculated the cells in r²SCAN+rVV10 at one k-point, without spin. A cell counts as relaxed if no force is over 0.15 eV/Å. A learned potential proposes how the ions follow a strain or a field, and directions in which it slides are pinned. That can leave one cell's modulus a fifth too high. The moduli are Voigt's averages, an upper bound. Neighbours are counted within 0.4 Å of the sum of their covalent radii but not across four-membered rings, and their means are over the atoms other than hydrogen. The mean bond length averages each kind of bond's median, and leaves out bonds to hydrogen. The formation energy is from the elements' crystals and molecules, whose runs had their own cutoff and k-meshes, with no correction. The electrons' responses are plain r²SCAN's. The spectrum is of independent electrons on a finer mesh, with the empty bands raised by HSE06's shift. The index is at 633 nm, from ε∞ in a finite field, with that spectrum's dispersion. A defect's absorption can pull a cell's index below √ε∞.", "check_against_measurements": {"summary": "Against measurements on deposited films, at their measured densities, this method's mean error, and its root-mean-square error in a change, were: Young's modulus 15% high and 31% (9 cases, and 4 with no value); index 31% high and 76% (10 cases, and 7 with no value); dielectric constant κ 4% low and 23% (13 cases, and 1 with no value). Over amorphous materials of all sorts, they were 1% high and 2% for 50 bond lengths, and 1% high and 13% for 53 coordination numbers. The index did no better than predicting no change. No formation energy or thermal conductivity was compared.", "properties": {"Young's modulus": {"bar": "missed, with an error in a change of 31%, against a bar of 22% and 143% for predicting no change", "least_change_taken_as_resolved": "37%"}, "dielectric constant κ": {"bar": "missed, with an error in a change of 23%, against a bar of 15% and 40% for predicting no change", "least_change_taken_as_resolved": "27%"}, "mean bond length": {"bar": "missed, with an error in a change of 2.7% among films, against a bar of 2% and 22% for predicting no change", "least_change_taken_as_resolved": "4%"}, "mean coordination number": {"bar": "missed, with an error in a change of 13% (15% among films), against a bar of 10% and 69% for predicting no change", "least_change_taken_as_resolved": "17%"}}, "failed": {"refractive index": "an error in a change of 76%, against a bar of 3.5% and 18% for predicting no change"}}, "atoms_in_the_cell": {"H": 34, "N": 38, "Si": 52}, "density_g_per_cm3": 2.262, "youngs_modulus_gpa": 117.147, "mean_coordination": 3.578, "mean_bond_length_angstrom": 1.89, "formation_energy_ev_per_atom": -0.546, "pressure_gpa": 0.179, "bulk_modulus_gpa": 81.329, "shear_modulus_gpa": 46.49, "failures": [], "structure_from_the_learned_potential": {"cubic_cell_side_angstrom": 11.417, "positions_angstrom": {"H": [[7.304, 8.569, 7.231], [4.768, 7.505, 9.146], [5.865, 6.208, 7.12], [0.538, 6.762, 6.432], [7.605, 7.741, 9.169], [8.387, 3.868, 5.699], [3.389, 7.201, 0.163], [3.683, 8.849, 3.082], [1.753, 5.179, 4.221], [10.261, 2.422, 7.608], [10.186, 2.595, 10.834], [2.258, 9.516, 4.879], [9.698, 7.684, 7.634], [9.448, 3.928, 8.802], [0.026, 7.242, 9.424], [0.83, 3.409, 5.609], [5.288, 9.937, 9.404], [5.758, 9.309, 7.685], [4.724, 6.575, 1.782], [0.596, 8.74, 7.305], [3.803, 0.221, 10.177], [3.168, 9.028, 10.125], [9.273, 3.623, 0.391], [6.833, 0.136, 3.151], [7.582, 10.114, 9.254], [1.29, 9.996, 9.177], [11.18, 4.788, 3.452], [10.394, 5.237, 5.503], [3.105, 4.998, 5.943], [11.357, 9.898, 5.142], [4.266, 5.429, 10.809], [2.384, 7.287, 5.069], [8.52, 1.095, 0.494], [8.884, 9.78, 10.626]], "N": [[6.32, 0.864, 9.78], [8.497, 5.058, 3.419], [5.681, 5.013, 3.681], [4.256, 2.522, 2.994], [9.897, 11.025, 2.929], [7.129, 7.143, 5.012], [7.362, 0.281, 7.217], [5.415, 5.299, 7.188], [7.441, 4.229, 5.689], [1.462, 2.856, 3.137], [2.472, 1.684, 8.297], [9.188, 0.761, 9.422], [0.119, 1.057, 4.749], [3.706, 11.322, 3.658], [1.461, 2.966, 10.141], [4.85, 9.175, 5.303], [3.205, 9.005, 7.657], [0.185, 4.287, 1.0], [1.574, 11.09, 6.784], [7.254, 6.221, 11.323], [10.161, 11.324, 6.939], [4.36, 2.947, 10.126], [10.031, 2.606, 2.898], [8.629, 1.064, 4.826], [8.415, 9.756, 5.274], [5.748, 1.397, 5.102], [7.033, 3.668, 10.066], [7.121, 2.697, 3.056], [8.51, 3.925, 0.982], [2.9, 3.887, 0.938], [9.411, 7.35, 6.722], [2.839, 4.627, 8.473], [5.703, 3.999, 1.041], [4.423, 0.065, 7.025], [5.826, 2.581, 7.693], [2.482, 1.071, 1.255], [2.877, 1.803, 5.443], [11.008, 0.416, 0.411]], "Si": [[9.26, 6.317, 2.49], [3.282, 11.115, 1.99], [5.895, 2.514, 9.459], [5.795, 8.074, 4.271], [8.18, 6.55, 9.85], [2.859, 0.83, 6.886], [2.385, 6.456, 3.84], [5.858, 1.082, 6.794], [2.208, 5.797, 9.616], [1.633, 9.669, 7.772], [1.136, 1.38, 9.415], [5.65, 3.557, 2.722], [9.467, 8.877, 0.229], [7.788, 7.416, 1.111], [7.12, 4.482, 0.17], [3.575, 9.722, 4.272], [1.58, 9.576, 1.402], [1.341, 2.308, 4.776], [2.782, 2.588, 2.056], [3.492, 7.447, 8.371], [7.097, 1.301, 4.029], [3.712, 5.454, 7.204], [4.34, 4.086, 0.027], [7.648, 0.125, 8.944], [10.408, 1.076, 8.229], [3.389, 8.689, 0.134], [0.908, 7.505, 2.345], [10.713, 10.485, 1.477], [0.021, 3.619, 2.603], [10.657, 6.68, 5.724], [5.141, 10.082, 0.99], [11.04, 5.965, 1.039], [0.117, 11.162, 5.872], [8.939, 9.672, 3.581], [2.924, 3.07, 9.168], [9.691, 1.219, 11.029], [1.336, 0.285, 0.113], [8.561, 3.519, 2.629], [1.505, 4.167, 11.345], [10.459, 7.852, 3.699], [10.402, 7.086, 10.509], [4.606, 9.743, 6.931], [10.064, 1.122, 3.803], [8.079, 8.196, 6.056], [4.183, 1.41, 4.341], [6.821, 9.096, 2.414], [4.635, 6.35, 3.252], [5.168, 11.08, 10.314], [8.058, 4.471, 8.855], [7.182, 5.422, 4.489], [6.604, 4.072, 7.153], [8.618, 11.276, 6.102]]}}, "structure_relaxed_by_dft": {"cubic_cell_side_angstrom": 11.417, "positions_angstrom": {"H": [[7.235, 8.572, 7.222], [4.966, 7.602, 9.05], [6.011, 6.247, 7.486], [0.491, 6.799, 6.468], [7.627, 7.629, 9.064], [8.393, 3.853, 5.651], [3.597, 7.152, 0.122], [3.677, 8.797, 3.064], [1.778, 5.119, 4.403], [10.16, 2.446, 7.471], [10.202, 2.576, 10.879], [2.207, 9.494, 4.833], [9.588, 7.628, 7.691], [9.512, 3.819, 8.961], [11.395, 7.373, 9.432], [0.809, 3.401, 5.615], [5.344, 9.911, 9.387], [5.77, 9.345, 7.651], [4.607, 6.532, 1.82], [0.594, 8.741, 7.311], [3.811, 0.155, 10.138], [3.258, 8.982, 10.12], [9.26, 3.607, 0.379], [6.815, 0.123, 3.123], [7.635, 10.104, 9.202], [1.311, 10.002, 9.211], [11.167, 4.813, 3.442], [10.394, 5.232, 5.54], [3.338, 4.95, 5.97], [11.359, 9.858, 5.131], [4.144, 5.41, 10.76], [2.363, 7.27, 5.156], [8.513, 1.041, 0.46], [8.76, 9.799, 10.697]], "N": [[6.328, 0.853, 9.753], [8.464, 5.059, 3.409], [5.656, 5.01, 3.693], [4.238, 2.525, 2.984], [9.84, 11.026, 2.923], [7.097, 7.156, 4.984], [7.36, 0.309, 7.197], [5.548, 5.354, 7.333], [7.454, 4.239, 5.695], [1.443, 2.865, 3.128], [2.438, 1.741, 8.256], [9.202, 0.798, 9.385], [0.11, 1.039, 4.725], [3.676, 11.315, 3.607], [1.449, 3.055, 10.085], [4.813, 9.193, 5.275], [3.215, 9.02, 7.674], [0.172, 4.323, 0.986], [1.572, 11.084, 6.784], [7.245, 6.209, 11.279], [10.157, 11.334, 6.904], [4.358, 2.939, 10.113], [10.017, 2.614, 2.892], [8.606, 1.076, 4.807], [8.379, 9.76, 5.258], [5.73, 1.389, 5.078], [7.023, 3.656, 10.057], [7.098, 2.696, 3.04], [8.492, 3.912, 0.969], [2.889, 3.887, 0.935], [9.358, 7.363, 6.738], [2.94, 4.709, 8.524], [5.689, 4.022, 1.04], [4.413, 0.091, 7.02], [5.831, 2.6, 7.679], [2.468, 1.101, 1.214], [2.858, 1.785, 5.413], [11.026, 0.367, 0.393]], "Si": [[9.209, 6.329, 2.482], [3.208, 11.106, 1.925], [5.893, 2.496, 9.446], [5.761, 8.086, 4.243], [8.229, 6.509, 9.836], [2.844, 0.845, 6.876], [2.339, 6.406, 3.941], [5.852, 1.1, 6.774], [2.538, 5.847, 9.79], [1.63, 9.675, 7.796], [1.086, 1.455, 9.394], [5.626, 3.558, 2.73], [9.405, 8.902, 0.273], [7.748, 7.405, 1.097], [7.113, 4.48, 0.153], [3.524, 9.717, 4.225], [1.571, 9.524, 1.361], [1.319, 2.301, 4.764], [2.758, 2.577, 2.048], [3.625, 7.511, 8.4], [7.08, 1.289, 4.0], [3.836, 5.507, 7.243], [4.326, 4.031, 0.038], [7.672, 0.13, 8.92], [10.387, 1.142, 8.16], [3.393, 8.64, 0.152], [0.932, 7.496, 2.421], [10.752, 10.459, 1.509], [0.004, 3.635, 2.593], [10.611, 6.69, 5.755], [5.111, 10.093, 0.975], [11.045, 6.019, 1.081], [0.118, 11.137, 5.848], [8.903, 9.658, 3.557], [2.922, 3.107, 9.132], [9.714, 1.185, 11.024], [1.364, 0.252, 0.012], [8.543, 3.521, 2.622], [1.499, 4.178, 11.345], [10.419, 7.828, 3.713], [10.398, 7.144, 10.533], [4.604, 9.768, 6.904], [10.042, 1.115, 3.786], [8.033, 8.205, 6.056], [4.16, 1.389, 4.311], [6.77, 9.09, 2.37], [4.577, 6.334, 3.295], [5.193, 11.053, 10.301], [8.144, 4.392, 8.9], [7.162, 5.427, 4.493], [6.675, 4.073, 7.184], [8.606, 11.287, 6.077]]}}, "run_times": ["melt and quenches on learned NEPs in LAMMPS, and an anneal on PET-MAD-S 1.6, 6 runs (121 to 124 atoms): 5,898 to 7,524 s each on 4 vCPUs (AMD EPYC).", "r²SCAN+rVV10 relaxation in VASP, 6 runs (121 to 124 atoms): 690 to 1,413 s each on 16 vCPUs (AMD EPYC).", "r²SCAN response to a field in VASP, 4 runs (121 to 124 atoms): 1,044 to 2,137 s each on 16 vCPUs (AMD EPYC).", "r²SCAN+rVV10 force constants in VASP, 4 runs (121 to 124 atoms): 613 to 858 s each on 16 vCPUs (AMD EPYC).", "r²SCAN+rVV10 elastic constants in VASP, 6 runs (121 to 124 atoms): 818 to 1,350 s each on 16 vCPUs (AMD EPYC).", "HSE06 levels in VASP, 4 runs (121 to 124 atoms): 122 to 130 s each on 16 vCPUs (AMD EPYC).", "r²SCAN optical spectrum in VASP, 4 runs (121 to 124 atoms): 378 to 718 s each on 16 vCPUs (AMD EPYC)."]}